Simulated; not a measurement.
{"formula": "Cu2O", "space_group": "Pn-3m", "property": "shifts of the vibrations at Γ with pressure", "method": {"name": "harmonic modes at Γ, from force constants by perturbation theory in r²SCAN, in cells with 2% less and more volume, with the shape and atoms relaxed", "program": "The DFT code, with our own scripts for the modes and their slopes", "known_error": "In our tests on 14 insulators without moments, half of 62 measured slopes, all under 10 cm⁻¹ per GPa, were met within 0.4, and nine in ten within 1.1."}, "notes": ["A Grüneisen parameter is −d ln ν/d ln V, and a slope is that times the frequency over the bulk modulus, both at zero pressure and 0 K.", "In our tests, two codes' Grüneisen parameters differed by up to 0.15 for lines above 170 cm⁻¹, and mostly by up to 0.4 for those from 90 to 150, and none under 90 was compared. For a line near 90 cm⁻¹ that pressure softens fast, they were −5.9 and −4.4.", "Polar modes are taken at their transverse frequencies.", "The remaining notes are on the crystal's structure and ground state.", "r²SCAN binds monovalent Cu in oxides too weakly against divalent Cu and the metal, by about 0.1 eV for each Cu atom in our test against measurement. So it makes Cu₂O unstable against CuO and Cu, though the real one is stable.", "r²SCAN puts Cu's and Ag's filled d levels too high, so such a compound's gap is typically 0.8 to 1.5 eV too narrow, and can close."], "values": {"highest_mode_slope_cm-1_per_GPa": 8.4, "highest_mode_gruneisen_parameter": 1.65, "least_gruneisen_parameter_of_modes_from_50_cm-1": -1.4, "modes": [{"frequency_cm-1": 72, "symmetry": "T2u", "allowed_in": "neither Raman nor infrared", "gruneisen_parameter": -1.4, "slope_cm-1_per_GPa": -0.8, "kinetic_energy_and_motion": "Cu 100%"}, {"frequency_cm-1": 89, "symmetry": "Eu", "allowed_in": "neither Raman nor infrared", "gruneisen_parameter": 0.8, "slope_cm-1_per_GPa": 0.6, "kinetic_energy_and_motion": "Cu 100%"}, {"frequency_cm-1": 153, "symmetry": "T1u", "allowed_in": "infrared", "gruneisen_parameter": -0.6, "slope_cm-1_per_GPa": -0.7, "kinetic_energy_and_motion": "Cu 88%"}, {"frequency_cm-1": 356, "symmetry": "A2u", "allowed_in": "neither Raman nor infrared", "gruneisen_parameter": 1.74, "slope_cm-1_per_GPa": 4.9, "kinetic_energy_and_motion": "Cu 100%"}, {"frequency_cm-1": 526, "symmetry": "T2g", "allowed_in": "Raman", "gruneisen_parameter": 1.62, "slope_cm-1_per_GPa": 6.7, "kinetic_energy_and_motion": "O 100%; stretches Cu–O"}, {"frequency_cm-1": 646, "symmetry": "T1u", "allowed_in": "infrared", "gruneisen_parameter": 1.65, "slope_cm-1_per_GPa": 8.4, "kinetic_energy_and_motion": "O 77%, Cu 23%; stretches Cu–O"}], "bulk_modulus_GPa": 127}, "measured": ["The measured highest infrared-active phonon that isn't an LO mode is about 605 cm⁻¹, by infrared reflectance, on a single crystal (Burlakov et al., arXiv:cond-mat/9812122, 1998).", "A measured frequency includes anharmonicity, which a harmonic one leaves out, and a mode that the measurement doesn't see can lie higher.", "Measured: bulk modulus 111.96 GPa (298 K, adiabatic).", "Measured: bulk modulus 111.96 GPa (Cu2O type, adiabatic, Hill average from single-crystal elastic constants, ultrasonic pulse)."], "structure": {"origin_choice": 2, "cell": {"a": 4.246}, "sites": [["Cu", "4b", 0, 0, 0], ["O", "2a", 0.25, 0.25, 0.25]], "relaxed_in": "r²SCAN", "starting_structure": "a measured one from the Crystallography Open Database"}, "ground_state": {"method": "r²SCAN", "program": "dft", "energy_above_hull_meV_per_atom": 27, "magnetic_order": "none"}, "notes_on_the_results": {"notes": ["A separate calculation of its harmonic spectrum, by frozen waves, found no imaginary mode at its own wavevectors."]}, "run_times": {"this_property": ["r²SCAN relaxation in a fixed cell, 3 runs (6 atoms, 500 k-points, 1 step): 5 to 6 s each on 4 vCPUs, summing to 16 s.", "r²SCAN DFPT Γ-point phonons with their ground state, 3 runs (6 atoms, 500 k-points): 24 to 63 s each on 16 vCPUs (AMD EPYC), summing to 2.1 min.", "Together these used 34 vCPU-minutes."]}}